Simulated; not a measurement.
{"formula": "BiSI", "space_group": "Pnma", "property": "large polarons", "method": {"name": "r²SCAN+rVV10, by Fröhlich's model and Feynman's solution of it, from the band masses, the Born charges and the vibrations at Γ, with the response to a field in r²SCAN", "program": "dft", "known_error": "In our tests on six simple semiconductors and halides, the electrons' coupling lay within 20% of the value that follows from measurements in five (listed by Devreese, arXiv:cond-mat/0004497) and was half of it in CuCl (whose measured phonon we took from memory), and holes, edges of d or f bands and compounds of Pb, Bi or Po weren't tested."}, "notes": ["Spin–orbit coupling is left out. Where an edge is made of the levels of Bi or I, other than s levels, it can change that carrier's mass severalfold, and the other values change with the mass.", "Masses are in electron masses, at the polar phonons' energy from each band edge, and α is the Fröhlich coupling. The model leaves out short-range forces, which can trap a carrier whatever its α.", "Here k is in the reciprocal vectors of the cell that is given.", "The remaining notes are on the crystal's structure and ground state.", "Without spin–orbit coupling, the gap in r²SCAN+rVV10 of a compound of Pb, Bi or Po can be far wider than the real one, as it is in PbTe and Bi₂Te₃.", "With spin–orbit coupling a gap in r²SCAN+rVV10 is usually too narrow, so it needn't be nearer the real one than the gap without."], "caution": "Some of these results are doubtful; see the notes after them.", "values": {"electron_frohlich_coupling": 1.58, "electron_polaron_binding_meV": 25, "electron_polaron_mass_m_e": 0.5, "hole_frohlich_coupling": null, "hole_polaron_binding_meV": null, "hole_polaron_mass_m_e": null, "mean_longitudinal_polar_phonon_meV": 16}, "structure": {"cell": {"a": 8.578, "b": 4.174, "c": 10.357}, "sites": [["Bi", "4c", 0.1298, 0.25, 0.1232], ["S", "4c", 0.3409, 0.25, 0.4521], ["I", "4c", 0.5094, 0.25, 0.8287]], "relaxed_in": "r²SCAN+rVV10", "starting_structure": "a measured one from the Crystallography Open Database"}, "ground_state": {"method": "r²SCAN+rVV10", "program": "dft", "energy_above_hull_meV_per_atom": 0, "magnetic_order": "none"}, "notes_on_the_results": {"notes": ["ε∞ is 8.65 and ε₀ is 38.5, and 1/ε∞ − 1/ε₀, as a mean over directions, is 0.0823. The longitudinal polar modes that screen most lie between 8 and 31 meV. One mean stands for them only roughly.", "Electrons, at a point near k = (0.25, 0, 0.42): the conductivity mass is 0.36, and α uses ⟨√m⟩² = 0.39. Summed over the polar modes, α is 1.58, and with a mean phonon of 15 meV the length √(ħ/2mω) is 25.2 Å. The polaron is bound by 24.8 meV, and its mass is 0.50. With the band's anisotropy, the coupling is taken to add to the polaron's mass as α = 1.78 would in a round band. By direction and band, the masses run from about 0.22 to 0.98 or more, so one mass stands for them only roughly.", "Holes, at a point near k = (0, 0, 0.41): the conductivity mass is 0.94, and α uses ⟨√m⟩² = 1.3. Summed over the polar modes, α is 2.90, and with a mean phonon of 16 meV the length √(ħ/2mω) is 13.7 Å. The polaron is bound by 46.9 meV, and its mass is 2.5. With the band's anisotropy, the coupling is taken to add to the polaron's mass as α = 4.08 would in a round band. By direction and band, the masses run from about 0.37 to 4.5 or more, so one mass stands for them only roughly. None of these numbers for the holes counts as a value, since in r²SCAN+rVV10 another valley at a point near k = (0.35, 0, 0.14), or a flat stretch of the band, lies within 0.05 eV of their edge, and the model leaves that out.", "The remaining notes are on the crystal's structure and ground state.", "Only estimates put some other structures of this formula higher, so one may still be lower. They rest partly on a stored DFT result in the DFT code's r²SCAN, shifted by a fit to the scale of the DFT code's r²SCAN+rVV10, and partly on a structure that a learned potential relaxed, and DFT didn't."]}, "run_times": {"this_property": ["r²SCAN+rVV10 finite-difference Γ-point phonons with their ground state (12 atoms, 40 k-points): 48 s on 16 vCPUs (AMD EPYC).", "r²SCAN DFPT permittivity and Born charges with their ground state (12 atoms, 40 k-points, further k-points of its own for the field's response): 77 s on 16 vCPUs (AMD EPYC).", "r²SCAN+rVV10 single point with band energies, 2 runs (12 atoms, 36 k-points): 13 s (bands at 197 k-points) and 17 s (bands at 106 k-points) on 16 vCPUs (AMD EPYC).", "r²SCAN+rVV10 single point with band energies, 5 runs (12 atoms, 36 k-points): from 8 s (bands at 1 k-point) to 12 s (bands at 14 k-points) on 4 vCPUs (Intel Xeon), summing to 50 s.", "Together these used 45 vCPU-minutes."]}}